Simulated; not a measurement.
{"formula": "SrLaPt10", "space_group": "Pmmm", "property": "optical response and colour of a metal", "method": {"name": "r²SCAN", "program": "dft", "known_error": "In our tests on 21 metals, its reflectance near 633 nm missed the measured one by 4 percentage points in the median, but by 19 to 28 in copper, TiN and AuAl₂, and in an earlier test by 38 in VN."}, "notes": ["The spectrum is that of independent particles, without local fields or spin–orbit coupling. The free electrons' damping isn't calculated, but taken as 0.1 eV. The transitions between bands are smeared by 0.1 eV, and their lifetimes, which would smooth peaks and dips, are left out.", "A reflectance is a flat surface's at normal incidence, and the colour is that of its mirror reflection in daylight. They and ε are means over polarisations. The film is free-standing and has that mean ε, and the sunlight is AM1.5G. The sphere is far smaller than the wavelength, and a value for a range is a mean over photon energy.", "r²SCAN misplaces the f levels of La, so the transitions from or to them are unreliable.", "The lowest plasmon is taken as the first energy at which ε₁ rises through zero with an ε₂ under 2, or under 5 if that zero is sharp."], "structure": {"cell": {"a": 4.377, "b": 5.441, "c": 9.415}, "sites": [["Sr", "1a", 0, 0, 0], ["La", "1g", 0, 0.5, 0.5], ["Pt", "1d", 0.5, 0, 0.5], ["Pt", "1f", 0.5, 0.5, 0], ["Pt", "2q", 0, 0, 0.3347], ["Pt", "2r", 0, 0.5, 0.1683], ["Pt", "4v", 0.5, 0.2514, 0.2519]], "relaxed_in": "r²SCAN", "starting_structure": "a calculated one from the Alexandria database"}, "values": {"unscreened_plasma_energy_of_free_electrons_eV": 4.93, "least_unscreened_plasma_energy_over_polarisations_eV": 4.33, "polarisation_of_plasmon_and_onset": "along a", "lowest_plasmon_eV": null, "interband_onset_eV": null, "reflectance_percent": {"450 nm": 58, "550 nm": 65, "633 nm": 64, "650 nm": 63}, "permittivity_at_633_nm": {"ε1": -8.0, "ε2": 25}, "interband_ε2": {"0.5 eV": 77, "0.75 eV": 46, "1 eV": 49, "1.25 eV": 38, "1.5 eV": 30, "2 eV": 24, "3 eV": 13, "5 eV": 6.2}, "plasmonic_quality_−ε1/ε2_at_633_nm": 0.32, "colour_CIELAB": {"L*": 84, "a*": -1, "b*": 4, "C*": 5}, "sunlight_absorbed_by_an_opaque_piece_percent": 34, "daylight_through_a_10_nm_film_percent": 20, "width_of_hyperbolic_range_eV": 0.0, "absorption_of_a_small_sphere_in_water_um2_per_um3": {"400 to 700 nm": 14, "700 to 1350 nm": 4.1}, "mean_interband_ε2_from_800_to_2500_nm": 45}, "ground_state": {"method": "r²SCAN", "program": "dft", "energy_above_hull_meV_per_atom": 0, "magnetic_order": "none"}, "notes_on_the_results": {"notes": ["The free electrons' plasma energy is 4.93 eV (5.9 along a, 4.3 along b and 4.4 along c). The plasmon is given for light polarised along a, where the crystal conducts best. That polarisation's ε₁ first rises through zero at 6.75 eV, but with an ε₂ of 2.9 that is too damped to count as a plasmon. With such a loss a zero counts only if its width is under a fifth of its energy, and this one's width is 2.57 eV. That polarisation has no plasmon up to 24 eV.", "For light polarised along a, the ε₂ of the transitions between bands is already over 1 at 0.3 eV, the lowest energy that is looked at, so no onset is given.", "At 633 nm, by axis, ε is −21 + 25i along a, −1.1 + 25i along b and −1.3 + 25i along c. Depending on the polarisation, it reflects 75% along a, 58% along b and 58% along c, a contrast of 17 points.", "The absorption of a small sphere of it in water has no strong, clear peak between 0.5 and 5 eV, but rises to 84 μm² per μm³ by 5 eV. The sphere's plasmon needs ε₁ near −3.5 and a small ε₂.", "From 6.75 eV to 7.57 eV, ε₁ is negative for one polarisation and positive for another, and that is the widest of several such stretches. But to count as hyperbolic it has to be larger in size than ε₂ in both, and no such range is 0.05 eV wide. Within that stretch it comes nearest at 7.09 eV, where ε is 0.31 + 2.9i along a, −0.38 + 3.7i along b and −0.19 + 4.0i along c."]}, "run_times": {"this_property": ["r²SCAN single point with independent-particle optics (12 atoms, 280 k-points, 140-point k-mesh for the optics, 235 bands, k·p interpolation between the k-points): 6.2 min on 4 vCPUs (AMD EPYC)."]}}